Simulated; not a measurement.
{"formula": "Mn2RhTe6", "space_group": "P-31m", "property": "plasma frequency and Fermi velocity", "method": {"name": "r²SCAN+rVV10", "program": "The DFT code and BoltzTraP2 26.3.1", "known_error": "In our tests on 28 metals, its plasma frequencies missed the measured ones by 13% in the median and were mostly too high, most of all in the magnets Fe and FeSn, at 1.7 and 2.6 times the measured."}, "notes": ["BoltzTraP2 interpolated the bands from 430 irreducible k-points. The sums over the Fermi surface are at 300 K, without spin–orbit coupling. The plasma frequency is Drude's, unscreened. All electrons are taken to have one mean free path λ, which isn't calculated. Correlations that make electrons heavier are left out.", "These are the figures of the magnetic order that is given, and can change much with that order.", "The remaining notes are on the crystal's structure and ground state.", "r²SCAN+rVV10 can give a metal moments that are too large, or that the real one lacks, and can choose the wrong order."], "structure": {"cell": {"a": 6.844, "c": 5.699}, "sites": [["Mn", "2c", "1/3", "2/3", 0], ["Rh", "1a", 0, 0, 0], ["Te", "6k", 0.3286, 0, 0.2497]], "relaxed_in": "r²SCAN+rVV10", "starting_structure": "a calculated one from the Alexandria database"}, "values": {"plasma_frequency_eV": 2.63, "rms_fermi_velocity_1e5_m_per_s": 5.24, "resistivity_times_mean_free_path_1e-16_ohm_m2": 39.6, "lowest_plasma_frequency_eV": 2.33, "highest_plasma_frequency_eV": 2.77, "resistivity_times_mean_free_path_along_best_axis_1e-16_ohm_m2": 36.5, "resistivity_times_mean_free_path_along_worst_axis_1e-16_ohm_m2": 47.8}, "ground_state": {"method": "r²SCAN+rVV10", "program": "dft", "energy_above_hull_meV_per_atom": 26, "magnetic_order": "antiferromagnetic"}, "notes_on_the_results": {"notes": ["The plasma frequency is 2.77 eV in the ab plane and 2.33 along c, with a root mean square of 2.63. On their own k-mesh, these sums have 0.25 states per eV and atom at the Fermi level.", "The resistivity times λ is 36.5 × 10⁻¹⁶ Ω m² in the ab plane and 47.8 along c, with a harmonic mean of 39.6."]}, "run_times": {"this_property": ["r²SCAN+rVV10 single point with band energies, 8 runs (18 atoms, 320 k-points, spin-polarised): from 24 s (bands at 72 k-points) to 1.9 min (bands at 320 k-points) on 16 vCPUs (AMD EPYC), summing to 9.3 min.", "BoltzTraP2, band interpolation and Boltzmann transport, 4 runs (18 atoms, 18 bands): from 4 s (28 irreducible k-points) to 6 s (430 irreducible k-points) on 4 vCPUs (AMD EPYC), summing to 21 s.", "Together these used 2.5 vCPU-hours."]}}